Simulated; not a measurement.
{"material": "amorphous SiO₂/largely crystalline HfO₂ with an oxide layer of 75% Ba and 25% Ti", "family": "dipole layers between amorphous silica and largely crystalline hafnia", "design": {"dopant": "Ba", "codopant": "Ti", "share": 25}, "added_cations_1e14_per_cm2": {"Ba": 5.44, "Ti": 1.81}, "method": "Learned potentials made this structure. NEP89 quenched the two films, and PET-MAD relaxed them, and then, with every mass set to 25 u, melted the middle of the stack at 5000 K, held it at 3200 K for 4.5 ps, cooled it to 1400 K in 9 ps and then to 100 K, and relaxed it. r²SCAN at 500 eV (PAW, Γ point, dipole correction) then relaxed it for up to 12 steps, towards 0.12 eV/Å. Atoms tagged 0 stayed where the potentials put them, and those tagged 2 moved as one body. The undoped stacks' and crystalline oxides' values were calculated beforehand in the DFT code, with the same PAW files. A threshold shift is the vacuum step of a blank, which is the same stack with a layer of HfO₂, less this stack's.", "check_against_measurements": "This method missed its check: for six elements, differences between mean shifts were 0.32 V off, where 0.25 was allowed and predicting no change gives 0.44. That supports a large change's direction, and not its size. The other quantities are unchecked. No measured shift was compared for Ba. Measured with Ti alone, in other stacks: about +0.25 V for 1 nm of its oxide (Maeng et al., Applied Physics Letters 96, 082905, 2010).", "limits": "There is no silicon channel, gate metal or fixed charge, and the layer was put at the interface by hand. The potentials have no explicit long-range electrostatics. PET-MAD's energies favour large dipoles more than r²SCAN's do, so it probably exaggerates differences between layers. The slab's free faces can set its gap. The melt's height is fixed by an assumed volume for each oxide, which the added thickness mostly repeats.", "note": "This is one small glass. Its step scatters from glass to glass by 0.6 to 1.2 V, depending on the layer, so only the mean of many is a prediction. A state's shares are as the DFT code divides it among the atoms, and another division would give other shares.", "zero_of_the_shifts": "The blank only adds HfO₂ to HfO₂, which should shift nothing, yet its vacuum step lies 0.26 ± 0.05 V from that of the stack with no layer, for an unknown cause. So the zero of these shifts is unsure by about that much, and those from the blank were mostly more negative than the measured ones.", "threshold_shift_of_all_cells_V": {"mean": -1.033, "standard_error": 0.081, "cells": 127, "mean_from_the_stack_with_no_layer": -0.768}, "r2SCAN": {"vacuum_step_hafnia_less_silica_eV": -0.824, "slab_gap_eV": 2.819, "highest_filled_state_shares": {"O": 0.91, "Si": 0.0, "Hf": 0.03, "Ti": 0.01, "Ba": 0.04}, "lowest_empty_state_shares": {"O": 0.29, "Si": 0.1, "Hf": 0.0, "Ti": 0.6, "Ba": 0.0}, "threshold_shift_V": -0.591, "largest_force_left_eV_per_angstrom": 0.042, "dopants": {"Ba": {"effective_coordination_number": 5.43, "oxygen_bond_angstrom": 2.686, "share_of_its_oxygens_on_Si": 0.58, "share_of_its_oxygens_on_Hf": 0.46}, "Ti": {"effective_coordination_number": 3.88, "oxygen_bond_angstrom": 1.849, "share_of_its_oxygens_on_Si": 0.33, "share_of_its_oxygens_on_Hf": 0.44}}, "Si_O_Si_bridges": 41, "oxygens_on_one_Si": 14, "O_O_bonds": 0}, "structure_from_the_learned_potentials": {"cell_angstrom": [10.5, 10.5, 29.0], "elements": "O O O O O Si Si O Si Si Si O Si Si O O O Si O Si Si O O Si Si Si O O O O O Si O O O O O O O O Si O O O Si O O O O O O O O Si O O O Si Si O Si Si Si O Si O Si O O O O O Hf O O O Hf O Hf O O O O O O O Hf O O O Hf Hf O O O O Hf O O O O O O Hf Hf O Hf O Hf O O Hf O O Hf Hf O O Hf O Hf O Hf O Hf O Hf O O Hf O Hf O O Hf O O O O O O O Hf Hf Ti O O O O Ba Ba Ba Ba O O O O Ba O O Ti Ba", "tags": "101011000000111100101101001100010011001110100001010111001011010010110110211222221212112212212221212111111112222111222112211211122212121221211211111111111111111111", "positions_angstrom": [[2.752, 6.973, 13.486], [6.463, 9.793, 5.023], [8.123, 5.205, 12.056], [7.145, 3.904, 5.404], [7.691, 2.674, 13.096], [10.108, 2.941, 8.141], [5.062, 9.721, 5.861], [4.737, 3.018, 5.947], [2.286, 0.317, 5.941], [1.471, 7.931, 7.21], [6.609, 5.971, 8.296], [3.157, 4.156, 7.677], [1.292, 7.503, 13.098], [0.826, 6.829, 10.048], [1.162, 7.862, 8.84], [8.701, 0.488, 14.05], [5.326, 6.929, 7.922], [5.747, 4.28, 6.139], [9.198, 4.428, 14.396], [3.699, 2.698, 7.137], [7.878, 1.855, 9.882], [3.947, 3.94, 10.041], [3.79, 0.089, 5.305], [3.908, 1.166, 16.454], [8.681, 3.822, 5.972], [6.807, 9.943, 8.29], [9.453, 2.452, 9.57], [7.834, 7.829, 11.598], [4.597, 8.189, 5.751], [6.177, 4.528, 7.69], [0.676, 4.201, 8.316], [4.834, 2.522, 9.9], [8.748, 3.639, 7.592], [8.982, 10.395, 5.084], [1.931, 5.59, 9.93], [6.986, 6.017, 9.886], [1.889, 9.407, 6.652], [8.011, 6.479, 7.576], [10.124, 3.461, 12.185], [7.494, 0.851, 8.71], [2.288, 4.133, 9.152], [4.516, 2.015, 8.356], [10.266, 2.463, 16.789], [9.978, 0.842, 7.3], [9.97, 1.032, 5.684], [5.452, 10.163, 7.4], [8.366, 7.775, 5.261], [1.687, 2.824, 10.044], [2.732, 6.909, 6.957], [6.566, 2.784, 10.099], [0.962, 0.732, 5.077], [6.823, 10.304, 12.323], [8.582, 1.182, 11.252], [6.605, 8.95, 11.343], [9.45, 2.54, 5.325], [2.49, 1.681, 6.814], [5.191, 8.364, 11.76], [7.912, 9.303, 5.602], [0.026, 5.358, 14.892], [6.644, 9.202, 9.721], [9.066, 6.73, 6.316], [8.238, 6.386, 10.91], [4.341, 6.862, 6.612], [4.889, 5.607, 5.707], [7.931, 0.986, 12.763], [9.337, 5.275, 5.634], [8.759, 3.942, 12.881], [0.089, 6.472, 13.66], [0.046, 7.358, 6.646], [1.225, 7.554, 11.444], [9.723, 6.414, 10.216], [7.828, 9.237, 7.236], [9.517, 9.416, 22.437], [9.115, 7.679, 18.276], [2.756, 2.281, 16.157], [0.129, 0.666, 22.158], [6.848, 7.666, 23.528], [5.697, 2.416, 23.967], [4.257, 2.414, 22.448], [2.889, 9.407, 23.91], [9.223, 9.418, 20.275], [0.444, 5.916, 23.973], [1.123, 1.029, 12.152], [5.697, 5.919, 23.967], [9.2, 4.214, 18.352], [9.243, 2.347, 20.247], [6.849, 4.166, 23.533], [2.887, 5.911, 23.921], [3.984, 9.537, 20.312], [0.13, 4.164, 22.161], [9.514, 2.416, 22.44], [2.485, 7.646, 19.855], [2.852, 0.664, 21.962], [5.377, 4.164, 22.151], [2.888, 2.406, 23.926], [1.353, 5.901, 20.092], [9.515, 5.916, 22.436], [6.744, 2.449, 20.092], [0.445, 2.413, 23.977], [1.401, 2.531, 19.827], [1.439, 4.607, 15.024], [6.341, 7.696, 18.188], [4.106, 5.738, 16.599], [5.298, 2.417, 18.692], [10.376, 5.957, 18.467], [6.696, 9.324, 20.197], [10.476, 9.386, 18.488], [5.378, 7.662, 22.142], [4.26, 5.912, 22.447], [2.854, 7.652, 21.962], [8.136, 2.42, 23.905], [7.824, 7.617, 19.82], [5.263, 2.064, 16.558], [6.68, 5.903, 19.944], [1.597, 7.661, 23.546], [1.595, 4.161, 23.553], [8.105, 4.166, 21.948], [1.176, 7.632, 18.261], [5.137, 5.957, 18.446], [8.104, 0.67, 21.948], [6.846, 0.667, 23.531], [9.214, 5.955, 20.27], [2.503, 0.708, 19.825], [8.136, 9.417, 23.898], [2.474, 4.216, 19.864], [3.975, 2.281, 20.297], [7.86, 0.64, 19.888], [2.852, 4.154, 21.969], [0.446, 9.414, 23.974], [4.262, 9.412, 22.439], [9.086, 0.641, 18.298], [1.597, 0.662, 23.549], [1.102, 0.658, 18.328], [0.133, 7.667, 22.152], [7.857, 4.196, 19.822], [5.697, 9.416, 23.96], [8.137, 5.92, 23.9], [1.472, 9.414, 20.045], [8.107, 7.664, 21.945], [6.352, 0.582, 18.428], [3.836, 3.915, 18.37], [5.375, 0.666, 22.146], [2.754, 4.267, 16.547], [5.285, 9.37, 18.796], [0.391, 2.169, 11.131], [6.388, 4.136, 18.18], [1.441, 4.633, 17.95], [3.809, 0.618, 18.087], [3.961, 5.898, 20.164], [9.012, 8.402, 15.128], [2.57, 8.05, 16.018], [4.172, 6.058, 11.597], [7.835, 2.828, 16.192], [10.12, 6.1, 16.256], [3.868, 7.82, 18.369], [3.727, 10.438, 15.446], [0.124, 9.434, 16.496], [3.558, 10.328, 12.526], [0.996, 8.92, 13.778], [4.476, 1.463, 11.015], [10.364, 2.105, 18.498], [0.744, 0.935, 14.944]]}, "structure_after_r2SCAN": {"cell_angstrom": [10.5, 10.5, 29.0], "elements": "O O O O O Si Si O Si Si Si O Si Si O O O Si O Si Si O O Si Si Si O O O O O Si O O O O O O O O Si O O O Si O O O O O O O O Si O O O Si Si O Si Si Si O Si O Si O O O O O Hf O O O Hf O Hf O O O O O O O Hf O O O Hf Hf O O O O Hf O O O O O O Hf Hf O Hf O Hf O O Hf O O Hf Hf O O Hf O Hf O Hf O Hf O Hf O O Hf O Hf O O Hf O O O O O O O Hf Hf Ti O O O O Ba Ba Ba Ba O O O O Ba O O Ti Ba", "tags": "101011000000111100101101001100010011001110100001010111001011010010110110211222221212112212212221212111111112222111222112211211122212121221211211111111111111111111", "positions_angstrom": [[2.639, 6.958, 13.38], [6.463, 9.793, 5.023], [8.117, 5.11, 11.951], [7.145, 3.904, 5.404], [7.586, 2.609, 12.965], [10.108, 2.948, 8.145], [5.062, 9.721, 5.861], [4.737, 3.018, 5.947], [2.286, 0.317, 5.941], [1.471, 7.931, 7.21], [6.609, 5.971, 8.296], [3.157, 4.156, 7.677], [1.167, 7.458, 12.98], [0.814, 6.796, 9.996], [1.166, 7.86, 8.821], [8.598, 0.469, 13.987], [5.326, 6.929, 7.922], [5.747, 4.28, 6.139], [9.082, 4.35, 14.291], [3.699, 2.698, 7.137], [7.857, 1.842, 9.85], [3.926, 3.911, 10.037], [3.79, 0.089, 5.305], [3.787, 1.096, 16.171], [8.681, 3.822, 5.972], [6.807, 9.943, 8.29], [9.435, 2.426, 9.55], [7.86, 7.767, 11.572], [4.597, 8.189, 5.751], [6.177, 4.528, 7.69], [0.676, 4.201, 8.316], [4.842, 2.51, 9.897], [8.748, 3.639, 7.592], [8.982, 10.395, 5.084], [1.931, 5.567, 9.928], [6.976, 6.0, 9.869], [1.889, 9.407, 6.652], [8.011, 6.479, 7.576], [10.084, 3.309, 12.162], [7.464, 0.868, 8.662], [2.297, 4.113, 9.153], [4.516, 2.015, 8.356], [10.202, 2.444, 16.553], [9.978, 0.842, 7.3], [9.97, 1.032, 5.684], [5.452, 10.163, 7.4], [8.366, 7.775, 5.261], [1.691, 2.762, 9.976], [2.732, 6.909, 6.957], [6.566, 2.797, 10.068], [0.962, 0.732, 5.077], [6.774, 10.204, 12.271], [8.522, 1.095, 11.182], [6.602, 8.851, 11.301], [9.45, 2.54, 5.325], [2.49, 1.681, 6.814], [5.2, 8.222, 11.688], [7.912, 9.303, 5.602], [-0.077, 5.287, 14.696], [6.666, 9.168, 9.695], [9.066, 6.73, 6.316], [8.252, 6.331, 10.866], [4.341, 6.862, 6.612], [4.889, 5.607, 5.707], [7.844, 0.919, 12.677], [9.337, 5.275, 5.634], [8.699, 3.837, 12.785], [-0.02, 6.369, 13.438], [0.046, 7.358, 6.646], [1.159, 7.594, 11.347], [9.719, 6.349, 10.142], [7.828, 9.237, 7.236], [9.302, 9.356, 22.158], [8.94, 7.624, 17.996], [2.651, 2.229, 15.887], [-0.085, 0.606, 21.879], [6.633, 7.606, 23.25], [5.482, 2.356, 23.689], [4.043, 2.354, 22.169], [2.674, 9.347, 23.631], [9.018, 9.371, 19.987], [0.23, 5.856, 23.695], [1.088, 0.883, 11.997], [5.483, 5.859, 23.689], [9.081, 4.14, 18.109], [9.058, 2.289, 19.984], [6.634, 4.106, 23.255], [2.673, 5.851, 23.643], [3.789, 9.482, 20.022], [-0.085, 4.104, 21.882], [9.299, 2.356, 22.161], [2.306, 7.592, 19.598], [2.637, 0.604, 21.684], [5.162, 4.104, 21.873], [2.674, 2.346, 23.648], [1.151, 5.849, 19.86], [9.301, 5.856, 22.158], [6.565, 2.39, 19.818], [0.23, 2.353, 23.698], [1.237, 2.498, 19.542], [1.329, 4.528, 14.784], [6.176, 7.641, 17.899], [4.026, 5.648, 16.28], [5.135, 2.361, 18.423], [10.215, 5.909, 18.213], [6.498, 9.259, 19.927], [10.302, 9.336, 18.253], [5.164, 7.602, 21.863], [4.045, 5.852, 22.168], [2.64, 7.592, 21.683], [7.921, 2.36, 23.627], [7.635, 7.559, 19.535], [5.146, 1.976, 16.275], [6.485, 5.846, 19.662], [1.382, 7.601, 23.268], [1.38, 4.101, 23.274], [7.89, 4.106, 21.67], [1.001, 7.59, 18.027], [4.977, 5.888, 18.178], [7.89, 0.61, 21.67], [6.631, 0.607, 23.252], [9.008, 5.908, 19.99], [2.334, 0.65, 19.554], [7.921, 9.357, 23.619], [2.304, 4.192, 19.592], [3.8, 2.203, 20.009], [7.678, 0.584, 19.609], [2.638, 4.094, 21.69], [0.231, 9.354, 23.696], [4.047, 9.352, 22.161], [8.906, 0.628, 18.009], [1.382, 0.602, 23.27], [0.936, 0.601, 18.075], [-0.082, 7.607, 21.874], [7.687, 4.139, 19.54], [5.482, 9.356, 23.682], [7.922, 5.86, 23.622], [1.285, 9.363, 19.794], [7.892, 7.604, 21.667], [6.185, 0.516, 18.157], [3.703, 3.876, 18.11], [5.16, 0.606, 21.867], [2.647, 4.209, 16.292], [5.112, 9.307, 18.525], [0.381, 2.087, 11.052], [6.25, 4.065, 17.904], [1.35, 4.668, 17.685], [3.644, 0.535, 17.784], [3.768, 5.833, 19.895], [8.837, 8.309, 14.954], [2.414, 8.013, 15.842], [4.182, 5.915, 11.719], [7.726, 2.61, 15.989], [10.045, 6.082, 16.033], [3.708, 7.73, 18.118], [3.6, 10.379, 15.147], [-0.042, 9.38, 16.277], [3.498, 10.172, 12.369], [0.821, 8.841, 13.679], [4.523, 1.436, 11.005], [10.218, 2.071, 18.26], [0.655, 0.844, 14.784]]}, "run_times": ["melt and quench of 2 cells with the learned potential PET-MAD, 64 runs (162 atoms): 2,388 to 5,431 s each on 4 vCPUs (AMD EPYC, Intel Xeon).", "r²SCAN relaxation, 127 runs (162 atoms): 102 to 823 s each on 16 vCPUs (AMD EPYC, Intel Xeon).", "HSE06 single point, 4 runs (162 atoms): 502 to 1,070 s each on 16 vCPUs (AMD EPYC, Intel Xeon)."]}